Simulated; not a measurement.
{"material": "amorphous SiO₂/largely crystalline HfO₂ with an oxide layer of 75% Sr and 25% Te", "family": "dipole layers between amorphous silica and largely crystalline hafnia", "design": {"dopant": "Te", "codopant": "Sr", "share": 75}, "added_cations_1e14_per_cm2": {"Sr": 5.44, "Te": 1.81}, "method": "Learned potentials made this structure. NEP89 quenched the two films, and PET-MAD relaxed them, and then, with every mass set to 25 u, melted the middle of the stack at 5000 K, held it at 3200 K for 4.5 ps, cooled it to 1400 K in 9 ps and then to 100 K, and relaxed it. r²SCAN at 500 eV (PAW, Γ point, dipole correction) then relaxed it for up to 12 steps, towards 0.12 eV/Å. Atoms tagged 0 stayed where the potentials put them, and those tagged 2 moved as one body. The undoped stacks' and crystalline oxides' values were calculated beforehand in the DFT code, with the same PAW files. A threshold shift is the vacuum step of a blank, which is the same stack with a layer of HfO₂, less this stack's.", "check_against_measurements": "This method missed its check: for six elements, differences between mean shifts were 0.32 V off, where 0.25 was allowed and predicting no change gives 0.44. That supports a large change's direction, and not its size. The other quantities are unchecked. Measured with Sr alone, in other stacks: the most negative of five caps of unknown dose (Kirsch et al., Applied Physics Letters, 2008), whose shifts were 0.25 to 0.6 V in size (Sivasubramani et al., VLSI Symposium 2007). No measured shift was compared for Te.", "limits": "There is no silicon channel, gate metal or fixed charge, and the layer was put at the interface by hand. The potentials have no explicit long-range electrostatics. PET-MAD's energies favour large dipoles more than r²SCAN's do, so it probably exaggerates differences between layers. The slab's free faces can set its gap. The melt's height is fixed by an assumed volume for each oxide, which the added thickness mostly repeats.", "note": "This is one small glass. Its step scatters from glass to glass by 0.6 to 1.2 V, depending on the layer, so only the mean of many is a prediction. A state's shares are as the DFT code divides it among the atoms, and another division would give other shares.", "zero_of_the_shifts": "The blank only adds HfO₂ to HfO₂, which should shift nothing, yet its vacuum step lies 0.26 ± 0.05 V from that of the stack with no layer, for an unknown cause. So the zero of these shifts is unsure by about that much, and those from the blank were mostly more negative than the measured ones.", "threshold_shift_of_all_cells_V": {"mean": -1.175, "standard_error": 0.09, "cells": 128, "mean_from_the_stack_with_no_layer": -0.911}, "r2SCAN": {"vacuum_step_hafnia_less_silica_eV": -0.816, "slab_gap_eV": 3.464, "highest_filled_state_shares": {"O": 0.96, "Si": 0.0, "Hf": 0.04, "Sr": 0.0, "Te": 0.0}, "lowest_empty_state_shares": {"O": 0.45, "Si": 0.0, "Hf": 0.06, "Sr": 0.01, "Te": 0.48}, "threshold_shift_V": -0.536, "largest_force_left_eV_per_angstrom": 0.062, "dopants": {"Sr": {"effective_coordination_number": 5.35, "oxygen_bond_angstrom": 2.531, "share_of_its_oxygens_on_Si": 0.48, "share_of_its_oxygens_on_Hf": 0.59}, "Te": {"effective_coordination_number": 3.04, "oxygen_bond_angstrom": 1.912, "share_of_its_oxygens_on_Si": 0.0, "share_of_its_oxygens_on_Hf": 0.67}}, "Si_O_Si_bridges": 44, "oxygens_on_one_Si": 9, "O_O_bonds": 0}, "structure_from_the_learned_potentials": {"cell_angstrom": [10.5, 10.5, 29.0], "elements": "O O O O Si O O Si O Si O Si O O O O O Si Si O O Si Si Si O Si O O O Si O O O Si Si O O O Si O Si O O Si O Si O O Si O O O O O Si O O O O O O Si O Si Si O O O Si O O Si O O Hf O O O O O Hf O Hf Hf O O O Hf Hf O Hf Hf O O Hf Hf O O O O O O O O O Hf O O Hf Hf O O O O O O O Hf O O O Hf Hf Hf O Hf Hf O O O Hf O O O Hf O O O Hf O Hf O Hf O Sr O Sr Te O Te O O O O O Sr Sr O O O Sr Sr", "tags": "111010101100111010101010011111110101000001110000000000011001110011110001112212122212112122222111111122121221212212112121112111222212211221112122111111111111111111", "positions_angstrom": [[1.772, 7.114, 12.355], [8.022, 8.386, 9.594], [8.246, 2.3, 14.398], [5.884, 2.443, 5.428], [9.713, 1.907, 13.836], [0.564, 1.267, 5.343], [7.174, 1.801, 11.865], [8.22, 1.629, 8.228], [8.74, 5.926, 9.224], [4.252, 5.088, 10.226], [4.979, 0.571, 7.194], [3.121, 4.092, 7.611], [3.449, 5.211, 11.656], [0.789, 9.563, 9.468], [10.106, 8.132, 11.634], [8.508, 2.124, 5.188], [1.38, 0.064, 11.9], [9.2, 8.319, 5.805], [1.623, 8.341, 8.926], [8.0, 7.351, 5.199], [5.523, 0.974, 9.735], [5.835, 0.018, 8.446], [8.586, 8.698, 11.116], [1.862, 1.843, 8.705], [3.276, 1.653, 5.559], [4.512, 7.762, 8.966], [8.548, 2.178, 9.696], [3.218, 4.937, 8.991], [10.304, 5.503, 11.347], [0.602, 6.91, 11.239], [8.038, 4.221, 11.228], [1.111, 7.007, 9.711], [7.012, 6.582, 7.476], [8.729, 5.614, 10.822], [3.934, 6.487, 6.098], [3.164, 8.498, 9.496], [9.583, 1.3, 7.425], [5.411, 6.386, 5.404], [4.66, 1.943, 6.378], [0.157, 7.94, 5.156], [6.974, 6.236, 5.875], [0.607, 2.318, 14.477], [3.176, 2.044, 9.611], [8.394, 2.637, 11.231], [1.915, 0.639, 7.614], [9.534, 1.0, 5.821], [1.792, 3.168, 7.743], [2.84, 7.321, 5.239], [8.152, 7.243, 8.436], [7.395, 0.229, 8.04], [2.162, 9.77, 5.353], [4.149, 7.168, 7.54], [7.429, 4.682, 5.557], [3.195, 5.057, 6.323], [1.643, 8.293, 5.736], [4.207, 1.759, 11.931], [5.002, 6.533, 9.947], [9.048, 9.944, 5.554], [7.467, 2.858, 7.47], [8.018, 6.854, 11.551], [5.106, 3.702, 10.301], [3.179, 6.363, 12.853], [4.41, 3.12, 7.467], [1.981, 0.748, 5.968], [4.588, 2.125, 10.433], [0.705, 1.57, 9.822], [5.572, 8.969, 8.809], [8.987, 4.027, 17.638], [7.337, 3.072, 5.862], [9.196, 7.953, 7.408], [1.437, 8.235, 7.333], [0.391, 0.128, 10.624], [9.443, 0.268, 13.792], [9.967, 0.275, 19.051], [2.14, 0.501, 23.416], [0.388, 6.899, 23.84], [3.153, 3.046, 15.034], [2.144, 9.747, 21.832], [5.601, 0.401, 19.147], [5.641, 9.755, 21.828], [9.14, 0.502, 23.414], [5.641, 7.228, 22.029], [8.025, 0.34, 19.157], [5.64, 0.504, 23.413], [5.883, 0.299, 14.364], [9.538, 7.446, 14.667], [5.64, 1.978, 22.023], [5.876, 10.214, 16.296], [7.392, 8.341, 22.312], [7.391, 4.459, 23.785], [5.64, 5.754, 23.417], [0.392, 3.087, 22.314], [3.892, 4.458, 23.789], [3.534, 5.748, 19.555], [6.309, 7.029, 16.892], [3.207, 5.003, 16.159], [7.462, 8.969, 19.962], [4.328, 1.147, 16.706], [5.966, 6.844, 18.912], [2.798, 3.623, 17.727], [0.391, 4.457, 23.785], [9.141, 7.223, 22.019], [0.4, 3.192, 20.159], [7.394, 6.901, 23.839], [1.882, 9.096, 18.109], [7.392, 3.091, 22.311], [2.141, 7.22, 22.026], [0.836, 5.75, 19.264], [3.89, 8.339, 22.316], [5.5, 4.949, 19.701], [7.391, 9.709, 23.787], [0.389, 9.706, 23.783], [7.794, 2.174, 19.857], [2.141, 1.97, 22.024], [3.682, 8.376, 20.172], [4.304, 7.486, 12.934], [3.889, 6.9, 23.844], [2.102, 4.199, 19.577], [9.142, 1.973, 22.024], [5.158, 8.749, 17.524], [3.968, 3.293, 20.232], [1.303, 10.192, 19.577], [3.89, 3.09, 22.314], [5.446, 8.894, 19.513], [7.476, 9.201, 12.258], [2.194, 7.262, 18.964], [2.14, 5.75, 23.418], [5.64, 4.506, 21.83], [3.89, 1.65, 23.84], [3.892, 9.708, 23.789], [7.477, 0.478, 13.255], [7.39, 1.652, 23.838], [9.138, 9.75, 21.829], [8.399, 7.173, 17.301], [4.353, 1.934, 18.696], [9.142, 4.5, 21.828], [0.391, 1.648, 23.843], [7.535, 5.002, 19.929], [9.003, 3.704, 19.512], [5.639, 3.548, 18.304], [9.14, 5.753, 23.411], [7.452, 0.475, 17.211], [0.392, 8.336, 22.311], [2.143, 4.499, 21.833], [6.696, 7.104, 13.474], [2.834, 5.547, 14.194], [0.626, 9.105, 13.852], [9.33, 6.144, 15.967], [7.551, 5.634, 15.459], [2.46, 1.51, 15.873], [9.3, 10.285, 10.895], [2.345, 6.477, 17.076], [9.731, 2.429, 12.212], [6.51, 8.444, 15.489], [0.631, 8.298, 20.201], [3.83, 9.983, 12.523], [9.116, 7.038, 19.558], [5.067, 5.606, 16.26], [2.657, 0.198, 14.547], [2.621, 1.156, 19.205], [2.103, 2.834, 12.593], [7.146, 3.278, 16.334]]}, "structure_after_r2SCAN": {"cell_angstrom": [10.5, 10.5, 29.0], "elements": "O O O O Si O O Si O Si O Si O O O O O Si Si O O Si Si Si O Si O O O Si O O O Si Si O O O Si O Si O O Si O Si O O Si O O O O O Si O O O O O O Si O Si Si O O O Si O O Si O O Hf O O O O O Hf O Hf Hf O O O Hf Hf O Hf Hf O O Hf Hf O O O O O O O O O Hf O O Hf Hf O O O O O O O Hf O O O Hf Hf Hf O Hf Hf O O O Hf O O O Hf O O O Hf O Hf O Hf O Sr O Sr Te O Te O O O O O Sr Sr O O O Sr Sr", "tags": "111010101100111010101010011111110101000001110000000000011001110011110001112212122212112122222111111122121221212212112121112111222212211221112122111111111111111111", "positions_angstrom": [[1.645, 7.091, 12.34], [7.948, 8.39, 9.55], [7.997, 2.172, 14.342], [5.884, 2.443, 5.428], [9.486, 1.786, 13.813], [0.564, 1.267, 5.343], [7.016, 1.801, 11.8], [8.22, 1.629, 8.228], [8.743, 5.92, 9.2], [4.214, 5.066, 10.23], [4.979, 0.571, 7.194], [3.121, 4.092, 7.611], [3.333, 5.18, 11.601], [0.789, 9.559, 9.469], [10.01, 8.122, 11.587], [8.508, 2.124, 5.188], [1.228, 0.086, 11.916], [9.2, 8.319, 5.805], [1.597, 8.32, 8.928], [8.0, 7.351, 5.199], [5.501, 0.976, 9.723], [5.835, 0.018, 8.446], [8.503, 8.706, 11.066], [1.862, 1.843, 8.705], [3.276, 1.653, 5.559], [4.497, 7.745, 8.976], [8.526, 2.178, 9.694], [3.211, 4.945, 8.975], [10.225, 5.477, 11.337], [0.501, 6.892, 11.204], [7.941, 4.214, 11.196], [1.033, 6.992, 9.684], [7.012, 6.582, 7.476], [8.662, 5.59, 10.791], [3.934, 6.487, 6.098], [3.132, 8.441, 9.524], [9.583, 1.3, 7.425], [5.411, 6.386, 5.404], [4.66, 1.943, 6.378], [0.157, 7.94, 5.156], [6.974, 6.236, 5.875], [0.369, 2.184, 14.482], [3.16, 2.043, 9.616], [8.268, 2.624, 11.216], [1.915, 0.639, 7.614], [9.534, 1.0, 5.821], [1.792, 3.168, 7.743], [2.84, 7.321, 5.239], [8.152, 7.243, 8.436], [7.395, 0.229, 8.04], [2.162, 9.77, 5.353], [4.149, 7.168, 7.54], [7.429, 4.682, 5.557], [3.195, 5.057, 6.323], [1.643, 8.293, 5.736], [4.112, 1.657, 11.934], [4.985, 6.515, 9.968], [9.048, 9.944, 5.554], [7.467, 2.858, 7.47], [7.945, 6.844, 11.474], [5.059, 3.677, 10.352], [2.992, 6.243, 12.842], [4.41, 3.12, 7.467], [1.981, 0.748, 5.968], [4.556, 2.086, 10.47], [0.682, 1.573, 9.807], [5.526, 8.976, 8.81], [8.432, 3.735, 17.44], [7.337, 3.072, 5.862], [9.196, 7.953, 7.408], [1.437, 8.235, 7.333], [0.314, 0.128, 10.59], [9.199, 0.16, 13.729], [9.48, -0.089, 18.888], [1.607, 0.124, 23.209], [-0.145, 6.522, 23.633], [2.878, 2.757, 14.925], [1.611, 9.37, 21.625], [5.166, 0.038, 18.994], [5.108, 9.378, 21.621], [8.606, 0.125, 23.207], [5.108, 6.85, 21.822], [7.544, -0.021, 19.026], [5.107, 0.127, 23.206], [5.61, 0.148, 14.251], [9.131, 7.227, 14.531], [5.107, 1.6, 21.816], [5.46, 9.934, 16.154], [6.858, 7.964, 22.105], [6.858, 4.082, 23.578], [5.107, 5.377, 23.21], [-0.141, 2.71, 22.107], [3.359, 4.081, 23.582], [3.018, 5.401, 19.348], [5.844, 6.752, 16.71], [2.789, 4.689, 16.018], [6.96, 8.589, 19.783], [3.941, 0.884, 16.587], [5.461, 6.515, 18.713], [2.288, 3.289, 17.534], [-0.143, 4.08, 23.578], [8.608, 6.846, 21.812], [-0.132, 2.838, 19.943], [6.86, 6.524, 23.632], [1.379, 8.744, 17.9], [6.858, 2.714, 22.104], [1.607, 6.843, 21.819], [0.318, 5.394, 19.04], [3.356, 7.962, 22.109], [4.979, 4.621, 19.517], [6.858, 9.332, 23.58], [-0.144, 9.329, 23.576], [7.282, 1.836, 19.678], [1.608, 1.593, 21.817], [3.158, 8.033, 19.964], [4.114, 7.349, 13.033], [3.355, 6.523, 23.637], [1.573, 3.844, 19.385], [8.609, 1.596, 21.817], [4.694, 8.448, 17.338], [3.443, 2.952, 20.039], [0.825, 9.828, 19.383], [3.357, 2.713, 22.107], [4.946, 8.527, 19.335], [7.358, 9.2, 12.161], [1.677, 6.908, 18.763], [1.607, 5.373, 23.21], [5.107, 4.128, 21.623], [3.357, 1.273, 23.633], [3.359, 9.331, 23.582], [7.22, 0.45, 13.198], [6.856, 1.274, 23.63], [8.605, 9.373, 21.622], [7.938, 6.876, 17.1], [3.924, 1.56, 18.584], [8.608, 4.123, 21.621], [-0.143, 1.271, 23.636], [7.014, 4.684, 19.735], [8.469, 3.376, 19.306], [5.148, 3.205, 18.148], [8.607, 5.376, 23.204], [7.042, 0.116, 17.073], [-0.142, 7.959, 22.104], [1.61, 4.122, 21.626], [6.526, 7.032, 13.307], [2.524, 5.292, 14.05], [0.324, 8.938, 13.889], [8.871, 5.87, 15.762], [7.11, 5.394, 15.2], [2.084, 1.285, 15.794], [9.224, 10.272, 10.803], [1.856, 6.157, 16.864], [9.566, 2.386, 12.227], [6.09, 8.197, 15.338], [0.126, 7.935, 19.989], [3.583, 9.865, 12.521], [8.61, 6.689, 19.36], [4.649, 5.264, 16.169], [2.328, -0.071, 14.523], [2.181, 0.762, 19.014], [1.909, 2.703, 12.531], [6.56, 3.08, 16.109]]}, "run_times": ["melt and quench of 2 cells with the learned potential PET-MAD, 64 runs (162 atoms): 2,706 to 5,179 s each on 4 vCPUs (AMD EPYC, Intel Xeon).", "r²SCAN relaxation, 128 runs (162 atoms): 121 to 1,333 s each on 16 vCPUs (AMD EPYC, Intel Xeon).", "HSE06 single point, 4 runs (162 atoms): 609 to 1,243 s each on 16 vCPUs (AMD EPYC, Intel Xeon)."]}